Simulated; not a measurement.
{"title": "Selective deposition: the packing of a layer of SiMe₃(NMe₂) [(dimethylamino)trimethylsilane] on a disordered RuO₂ layer on Ru(0001), with 3.8 OH per nm² (a model of ruthenium's native oxide)", "series": [{"series": "Selective deposition: a layer of SiMe₃(NMe₂) [(dimethylamino)trimethylsilane] on each surface", "what_changes": "the surface"}, {"series": "Selective deposition: a layer of each inhibitor on a disordered RuO₂ layer on Ru(0001), with 3.8 OH per nm² (a model of ruthenium's native oxide)", "what_changes": "the inhibitor"}], "layer": "a layer of SiC₃H₉ from SiMe₃(NMe₂), held by Si–O bonds, in place of some of the face's H", "equation": "SiMe₃(NMe₂) + H* → SiC₃H₉* + C₂H₇N", "notation": "A star marks what is bound to the surface.", "method": {"slab": "The slab has 3 atomic layers of the metal, of which the lowest is held at the bulk's places, under 16 formula units of RuO₂ that a learned potential cooled from 1400 K. r²SCAN+rVV10 chose the places of three split water molecules, and then relaxed shaken forms and the potential's annealed ones, until 60 further shakes gained under 0.02 eV. For this record DFT relaxed all but the 25 held atoms of the slab's 132 (Ru₉₁H₆O₃₅), in a periodic cell of 13.49 by 13.49 Å at 120° (1.57 nm²) that is 25 Å high.", "dft": "Plane-wave PAW DFT, with a cutoff of 540 eV (around which the plane waves fade out), the single k-point (0.25, 0.25), Gaussian smearing of 0.2 eV and a dipole correction. Each gas is one molecule in a box, at the same cutoff. Structures were converged on r²SCAN+rVV10's own forces, nearly always to 0.04 eV/Å, and to 0.1 unless a doubt says otherwise, by our optimiser, in which a learned potential only chooses the next point. Each energy is then a single point with a search for lower electronic states, magnetic ones included. The values in optB88-vdW, rev-vdW-DF2 and RPBE are such single points on r²SCAN+rVV10's structures, and not those methods' own minima or saddles. RPBE has no dispersion term, so can put a state that dispersion binds, as it does a large adsorbed molecule, far too high.", "form": "Its form is the product of a first reaction on the clean face: exchange of its NMe₂ with the face's O–H. Our rule on r²SCAN+rVV10's rates picked it as the likeliest to last, of the forms that were calculated.", "search": "Molecules were added one at a time, from 405 starts in all, which the potential PET-MAD (PET-MAD-S 1.6, learned from r²SCAN without spin), with D3(BJ) added, relaxed and ranked. In that search each took the lowest site that was left, and the earlier ones kept theirs, though DFT may have preferred other sites at each coverage. The best were also annealed from 450 K with a second learned potential. At each listed coverage DFT took a few steps from the best few of each search, and relaxed the lowest. A lower packing may exist.", "warnings": "The optimiser's points go through the program's interface for dynamics, which can warn of a trajectory's energy whenever the search jumps to an unrelated structure. A real change of electronic state at a given structure shows against its single point, and is then listed as a doubt."}, "known_errors": ["This method's transition states missed our check against measurements: r²SCAN+rVV10 put 18 of 19, mostly of small molecules on silicon and metals, lower against the gas than experiments do, and was off by 0.38 eV on average (76% of their mean size, or 3.7 decades in a rate at 250 °C), and rev-vdW-DF2 by 0.30 eV (59%). A second check judged r²SCAN+rVV10's mean errors by pass marks that we fixed beforehand. Its measurements are mostly of small molecules, and its desorptions mostly of weakly bound ones, near 200 K. The 55 free-energy barriers to desorption from metals were 22% off, mostly too high, which passes, but is no better than guessing one value for all (rev-vdW-DF2 was 30% off, mostly too low, and misses). Without Au and Ag r²SCAN+rVV10's error is 32%, which would miss. The 31 on bare oxides and graphite were 18% off, which passes (rev-vdW-DF2 was 29% off, and misses). The 20 prefactors of desorption were 1.5 decades off, mostly too high, which only just passes, but is no better than guessing one value for all. The 16 free-energy barriers to a first reaction on metals were 26% off, mostly too low, which misses (rev-vdW-DF2 was 26% off, mostly too low, and misses). The 14 free-energy barriers to a layer's decomposition on metals were 51% off, mostly too high, which misses, and is no better than guessing one value for all (rev-vdW-DF2 was 50% off, and misses). The worst was four times too high, in a perfect layer that left its fragments no free site, and 3 more layers gave no value. The 10 chances that a precursor reacts at a collision were 4.2 decades off, too high in 8, which misses, and is no better than guessing one value for all (rev-vdW-DF2 was 4.0 decades off, too high in 8, and misses). About half of those references are our estimates from the dose that saturates a face, whereas the calculation is for its best site. The 12 chances that H₂ or CH₄ reacts at a collision with a metal were 1.6 decades off, too high in 12, which passes (rev-vdW-DF2 was 1.0 decades off, too high in 10, and passes). The 43 full layers' densities were 27% off, which misses. On metals the outcome was right for 42 of 43 molecules that react on heating, and 18 of 27 that leave whole, which misses. Another 5 of its slowest cases hadn't ended. No rate was checked for a precursor of Mo, Ru or Hf, on a native oxide, or for any precursor on a layer.", "Of 30 random early layers that were searched again, twice as hard and from another seed, 28 (nine on conductors) were compared in r²SCAN+rVV10, as the other two had since been given another form. The full layer's count changed in 10 (36%), by one molecule in seven and by two in three, so its density is rough. At the same coverage the mean energy of adding moved by 0.05 eV on average (4% of its mean size), either way. The first molecule's moved by over 0.1 eV in five, and by 0.69 eV (32%) at most.", "This is one patch of 1.6 nm², whose sites differ from each other and from other patches', and it has many forms of much the same energy. Its thickness and oxygen content were set, and not calculated. In r²SCAN+rVV10 some of its Ru have weak moments, which weren't checked against a measurement.", "Every molecule takes one form, that of the first on the clean face, and counts only if it lies about as close to the face as that. Later reactions, such as further bonds to the face or cross-links, are left out, as are the barriers to adding each molecule. The cell holds a whole number of molecules, so the density comes in steps of 0.63 per nm². A real layer has disorder and gaps that so small a cell can't show.", "Energies are electronic ones, extrapolated to no smearing, with no zero-point, thermal or entropy terms and no spin–orbit coupling. They hold for this slab and coverage, and the slab's size wasn't varied for this case.", "These are calculated steps on ideal slabs, and no forecast of whether or where a film grows, even where the methods agree. A rule that we built on such steps called 22 of 50 published cases of selective deposition rightly (44%), where always saying “no selectivity” gets 25."], "coverages": {"about": "An energy of adding is the equation's, for each molecule that was added since the row before, and is negative where that is favourable. Heights are those of each molecule's top atom above the clean face's four highest heavy atoms. The hidden share and the widest opening (a circle's diameter) are of the molecules' van der Waals spheres, seen from straight above. The spacing is the mean distance to the nearest molecule's foot. Charges are Bader's, for each molecule's largest fragment. All but the energies are r²SCAN+rVV10's.", "in_order": [{"molecules": 0, "per_nm2": 0.0, "protons_on_the_face": {"O–H": 6}, "dipole_e_Å": -0.24, "cell's_moment_muB": 3.8, "work_function_eV": 5.54}, {"molecules": 1, "per_nm2": 0.6, "energy_of_adding_eV": {"r²SCAN+rVV10": -1.12, "rev-vdW-DF2": -0.94, "optB88-vdW": -1.1, "RPBE": -0.18}, "bonds_to_the_face": {"Si–O": {"for_each_molecule": 1.0, "mean_Å": 1.68}}, "heights_Å": [3.3], "spacing_Å": 13.5, "hidden_share": 0.19, "widest_opening_Å": 9.6, "charge_e": 0.9, "protons_on_the_face": {"O–H": 5}, "dipole_e_Å": -0.06, "cell's_moment_muB": 3.8, "work_function_eV": 5.33}, {"molecules": 2, "per_nm2": 1.3, "bonds_to_the_face": {"Si–O": {"for_each_molecule": 1.0, "mean_Å": 1.68}}, "heights_Å": [2.7, 3.3], "spacing_Å": 5.4, "hidden_share": 0.4, "widest_opening_Å": 6.6, "charge_e": 0.9, "protons_on_the_face": {"O–H": 4}, "dipole_e_Å": 0.14, "cell's_moment_muB": 3.9, "work_function_eV": 5.11}, {"molecules": 3, "per_nm2": 1.9, "bonds_to_the_face": {"Si–O": {"for_each_molecule": 1.0, "mean_Å": 1.68}}, "heights_Å": [2.7, 3.3, 3.5], "spacing_Å": 5.5, "hidden_share": 0.6, "widest_opening_Å": 6.3, "charge_e": 0.89, "protons_on_the_face": {"O–H": 3}, "dipole_e_Å": 0.21, "cell's_moment_muB": 3.7, "work_function_eV": 5.03}, {"molecules": 4, "per_nm2": 2.5, "is": "the full layer", "bonds_to_the_face": {"Si–O": {"for_each_molecule": 1.0, "mean_Å": 1.68}}, "heights_Å": [2.7, 3.3, 3.6, 3.8], "spacing_Å": 5.1, "hidden_share": 0.79, "widest_opening_Å": 2.2, "charge_e": 0.88, "protons_on_the_face": {"O–H": 2}, "dipole_e_Å": 0.3, "cell's_moment_muB": 2.3, "work_function_eV": 4.93}, {"molecules": 5, "per_nm2": 3.2, "is": "one more than the full layer", "bonds_to_the_face": {"Si–O": {"for_each_molecule": 1.0, "mean_Å": 1.68}}, "heights_Å": [2.5, 3.1, 3.4, 3.4, 3.5], "spacing_Å": 4.5, "hidden_share": 0.9, "widest_opening_Å": 1.5, "charge_e": 0.89, "protons_on_the_face": {"O–H": 1}, "dipole_e_Å": 0.4, "cell's_moment_muB": 2.0, "work_function_eV": 4.81}]}, "full_layer": {"criterion": "By our own criterion the layer is full once further molecules would each gain over 0.7 eV less than the first, on average. That is, roughly and within bounds of our own, how much more weakly a molecule could bind and still be taken up and stay at 200 °C.", "molecules": 4, "per_nm2": 2.5, "count_by_each_method_among_the_listed_coverages": {"r²SCAN+rVV10": 4, "rev-vdW-DF2": 4, "optB88-vdW": 4, "RPBE": 4}}, "values": [{"quantity": "the energy of adding the first molecule", "eV": {"r²SCAN+rVV10": -1.12, "rev-vdW-DF2": -0.94, "optB88-vdW": -1.1, "RPBE": -0.18}, "agreement": "The slab's 3 methods with dispersion agree on the sign, and span 0.18 eV, or 16% of r²SCAN+rVV10's value. RPBE, without dispersion, has the same sign as r²SCAN+rVV10."}, {"quantity": "the mean energy of adding a molecule, up to the full layer", "eV": {"r²SCAN+rVV10": -0.93, "rev-vdW-DF2": -0.81, "optB88-vdW": -0.99, "RPBE": -0.06}, "agreement": "The slab's 3 methods with dispersion agree on the sign, and span 0.18 eV, or 19% of r²SCAN+rVV10's value. RPBE, without dispersion, has the same sign as r²SCAN+rVV10."}], "notes": ["In optB88-vdW the atoms' moments differ much from r²SCAN+rVV10's in the clean slab, the cell with 1 molecule, the cell with 2 molecules, the cell with 3 molecules, the cell with 4 molecules, the cell with 5 molecules and the layer with a hole.", "In rev-vdW-DF2 the atoms' moments differ much from r²SCAN+rVV10's in the clean slab, the cell with 1 molecule, the cell with 2 molecules, the cell with 3 molecules, the cell with 4 molecules, the cell with 5 molecules and the layer with a hole.", "In RPBE the atoms' moments differ much from r²SCAN+rVV10's in the clean slab, the cell with 1 molecule, the cell with 2 molecules, the cell with 3 molecules, the cell with 4 molecules, the cell with 5 molecules and the layer with a hole."], "structure": {"about": "The full layer as r²SCAN+rVV10 relaxed it, in Å, without the hydrogens on carbon. The vacuum lies along +z.", "cell_in_the_plane": [[13.49, 0.0], [-6.74, 11.68]], "molecules": ["Si 12.13 -0.59 15.69; C 10.49 -1.29 15.14; C 13.31 -1.94 16.16; C 12.00 0.56 17.16", "Si 1.59 5.24 16.30; C -0.20 4.84 16.59; C 2.58 4.01 17.31; C 1.84 7.02 16.81", "Si 6.47 5.00 16.58; C 8.19 5.68 16.85; C 5.36 6.19 17.52; C 6.42 3.27 17.29", "Si -2.78 11.06 15.47; C -1.18 11.40 16.36; C -4.07 12.36 15.80; C -3.39 9.34 15.86"], "atoms_of_the_face_that_they_are_bonded_to": "O 2.12 5.03 14.71; O 5.88 4.84 15.03; O -2.46 11.22 13.84; O 12.80 0.27 14.42"}, "run_times": ["search for a layer's packing with the learned potential PET-MAD and D3(BJ), 6 runs (145 to 210 atoms): 309 to 505 s each on 32 vCPUs (AMD EPYC).", "r²SCAN+rVV10 relaxation, with the learned potential PET-MAD choosing the steps, 3 runs (132 to 168 atoms): 823 to 10,109 s each on 16 vCPUs (AMD EPYC, Intel Xeon).", "r²SCAN+rVV10 single point, with a search for lower electronic states, 8 runs (132 to 192 atoms): 791 to 1,464 s each on 16 vCPUs (AMD EPYC, Intel Xeon).", "anneals by molecular dynamics, and relaxations with a learned potential, and not DFT, 5 runs (144 to 192 atoms): 121 to 169 s each on one shared H100.", "r²SCAN+rVV10 start of a relaxation, with the learned potential PET-MAD choosing the steps, 25 runs (144 to 192 atoms): 1,330 to 4,650 s each on 16 vCPUs (AMD EPYC, Intel Xeon).", "r²SCAN+rVV10 relaxation of a molecule in the DFT code, with the learned potential PET-MAD choosing the steps, 2 runs (10 to 22 atoms): 20 to 44 s each on 8 vCPUs (AMD EPYC).", "r²SCAN+rVV10 single point of a molecule in the DFT code, with a search for lower electronic states, 2 runs (10 to 22 atoms): 45 to 49 s each on 8 vCPUs (AMD EPYC, Intel Xeon).", "search for a layer's weakest molecule with the learned potential PET-MAD and D3(BJ) (184 atoms): 79 s on 16 vCPUs (Intel Xeon).", "rev-vdW-DF2 single point, with a search for lower electronic states, 7 runs (132 to 192 atoms): 433 to 1,690 s each on 16 vCPUs (AMD EPYC, Intel Xeon).", "optB88-vdW single point, with a search for lower electronic states, 7 runs (132 to 192 atoms): 679 to 5,106 s each on 16 vCPUs (AMD EPYC, Intel Xeon).", "RPBE single point, with a search for lower electronic states, 7 runs (132 to 192 atoms): 568 to 1,968 s each on 16 vCPUs (AMD EPYC, Intel Xeon).", "rev-vdW-DF2 single point of a molecule in the DFT code, with a search for lower electronic states, 2 runs (10 to 22 atoms): 26 to 67 s each on 8 vCPUs (AMD EPYC, Intel Xeon).", "optB88-vdW single point of a molecule in the DFT code, with a search for lower electronic states, 2 runs (10 to 22 atoms): 25 to 71 s each on 8 vCPUs (AMD EPYC, Intel Xeon).", "RPBE single point of a molecule in the DFT code, with a search for lower electronic states, 2 runs (10 to 22 atoms): 49 to 50 s each on 8 vCPUs (Intel Xeon)."]}